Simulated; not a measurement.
{"formula": "CaPd4Pt2", "space_group": "I4/mmm", "property": "orbital make-up of the electronic states", "method": {"name": "r²SCAN, with Löwdin's projections of the states", "program": "our DFT code", "known_error": "In our tests on 61 crystals, our DFT code and VASP agreed within 0.05 eV on a centre and 1 point on a share nine times in ten, but another choice of orbitals often changes a share by 10 to 60% of itself, and typically moves a centre by 0.1 eV, or by 0.3 for an early metal's d and 0.7 for a metal's p."}, "notes": ["Our DFT code projects the states on free atoms' orbitals, made orthogonal by Löwdin's method, and our own script averages over energy, so counts and shares are approximate.", "A shell's centre is the mean energy of the middle 80% of its filled states, over all its element's atoms, and its marks are the means around their 10% and 90% points. Its count includes its share of the bonds, so a formally empty shell has one too.", "Energies are from the Fermi level, and states are counted down to −12 eV. A shell may have gaps between its marks, so its centre is a mean and needn't be a level. Weight in a distant band can pull a mark far out, and the centre too.", "Densities of states are of both spins, and are converged to about 5%, except beside narrow peaks and in dips. Those at the Fermi level are averaged over about 0.1 eV, so beside a steep edge they take in its tail.", "The rest of the states lies in shells that aren't named, such as most elements' outer s, or in no orbital, as between the atoms. Most metals' empty p shells aren't projected on, so their neighbours' counts and shares take in part of that weight.", "The empty d shell of Ca is projected on for the shares, and not for the counts.", "The d shell of Ca is wide enough to take in part of the neighbours' states, so its weight at the Fermi level can be too high.", "These states are calculated without spin–orbit coupling, which would split Pt 5d."], "structure": {"cell": {"a": 6.684, "c": 5.3}, "sites": [["Ca", "2a", 0, 0, 0], ["Pd", "8h", 0.2961, 0.2961, 0], ["Pt", "4d", 0, 0.5, 0.25]], "relaxed_in": "r²SCAN", "starting_structure": "a calculated one from the Alexandria database"}, "values": {"filled_shells": {"Pd 4d": {"electrons_per_atom": 9.4, "centre_eV": -2.44, "lower_mark_eV": -4.5, "upper_mark_eV": -0.6}, "Pt 5d": {"electrons_per_atom": 9.0, "centre_eV": -3.18, "lower_mark_eV": -5.2, "upper_mark_eV": -0.7}}, "states_at_the_fermi_level_per_eV_per_atom": 0.96, "mean_states_per_eV_per_atom_in_ranges_from_the_fermi_level": {"−1.5 to 0 eV": 1.51, "−0.3 to 0 eV": 1.29, "0 to 0.3 eV": 0.68, "0 to 1.5 eV": 0.4}, "shares_at_the_fermi_level_percent": {"Pd 4d": 53, "Pt 5d": 38, "Ca 3d": 1, "the rest": 8}, "states_at_the_fermi_level_per_eV_per_atom_of_its_element": {"Ca 3d": 0.086, "Pd 4d": 0.89, "Pt 5d": 1.27}}, "ground_state": {"method": "r²SCAN", "program": "our DFT code", "energy_above_hull_meV_per_atom": 55, "magnetic_order": "none"}, "notes_on_the_results": {"notes": ["Within 1.5 eV of the Fermi level the density of states, per eV and atom and averaged over about 0.1 eV, is highest (1.84) at −0.85 eV. Within 1.5 eV of the Fermi level it is lowest (0.27) at the upper end of that range."]}, "run_times": {"this_property": ["Our DFT code, r²SCAN single point with density of states, 2 runs (7 atoms, 9×9×9 k-mesh, 16×16×16 k-mesh for the density of states): 16 to 17 s each on 16 vCPUs (AMD EPYC).", "Of these, the runs added for the analysis of the shells (methods run: r²SCAN) used 4.5 vCPU-minutes.", "Of these, the runs added for the analysis of the Fermi level (methods run: r²SCAN) used 4.3 vCPU-minutes.", "A calculation may also rest on runs that weren't added for it."]}}